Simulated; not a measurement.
{"formula": "KLaTi2O6", "space_group": "C2/c", "property": "effective masses", "method": {"name": "r²SCAN without spin–orbit coupling or phonons, as the bare bands' conductivity masses, averaged over each edge's carriers at 300 K", "program": "The DFT code and BoltzTraP2 26.3.1"}, "notes": ["A carrier's mass is the harmonic mean over directions.", "The distance to the next band is the least at one k-point, among the states within 0.1 eV of the edge.", "Coordinates of k are in the reciprocal axes of the conventional cell.", "The remaining notes are on the crystal's structure and ground state.", "In a wide-gap oxide of Ti, V, Nb, Ta, Mo or W, the gap in r²SCAN is typically 0 to 15% below the measured edge of absorption, by our tests."], "caution": "Some of these results are doubtful; see the notes after them.", "structure": {"cell": {"a": 10.789, "b": 10.371, "c": 6.171, "beta": 106.2}, "sites": [["K", "4e", 0, 0.1879, 0.25], ["La", "4e", 0, 0.6071, 0.25], ["Ti", "8f", 0.2079, 0.0822, 0.7653], ["O", "8f", 0.1172, 0.4206, 0.1428], ["O", "8f", 0.1463, 0.2384, 0.6946], ["O", "8f", 0.1525, 0.0164, 0.0041]], "relaxed_in": "r²SCAN", "starting_structure": "a calculated one from the Alexandria database"}, "values": {"electron_mass_mₑ": 5.8, "electron_masses_by_direction_mₑ": {"at 3° from c": 2.9, "along b": 10, "at 3° from the normal to the bc plane": 14}, "electron_density_of_states_mass_mₑ": 7.8, "effective_density_of_conduction_states_at_300_K_per_cm3": 5.5e+20, "conduction_bottom_at": "near k = (0.18, 0, 0.4)", "distance_to_the_next_conduction_band_eV": 0.0, "hole_mass_mₑ": 5.7, "hole_masses_by_direction_mₑ": {"at 20° from [101]": 5.2, "along b": 5.9, "at 11° from [10−1]": 6.2}, "hole_density_of_states_mass_mₑ": 6.9, "effective_density_of_valence_states_at_300_K_per_cm3": 4.6e+20, "valence_top_at": "zone-boundary point k = (0, 1, 0)", "distance_to_the_next_valence_band_eV": 0.0}, "ground_state": {"method": "r²SCAN", "program": "dft", "energy_above_hull_meV_per_atom": 95, "magnetic_order": "none"}, "notes_on_the_results": {"notes": ["The remaining notes are on the crystal's structure and ground state.", "The crystal lies 95 meV per atom above another structure of this formula, one from our own calculations in space group P4/mmm."], "on_the_method": {"known_error": "We have no test on bands as narrow as its electrons' and holes', whose masses depend strongly on the functional, and whose real carriers often hop as small polarons."}}, "run_times": {"this_property": ["r²SCAN single point with band energies, 6 runs (20 atoms, 30 k-points): from 10 s (bands at 42 k-points) to 40 s (bands at 286 k-points) on 16 vCPUs, summing to 2.1 min.", "r²SCAN single point with band energies (20 atoms, 30 k-points, bands at 1 k-point): 27 s on 4 vCPUs (Intel Xeon).", "BoltzTraP2, band interpolation and Boltzmann transport (20 atoms, 13 bands, 610 irreducible k-points): 31 s on 4 vCPUs (AMD EPYC).", "Together these used 38 vCPU-minutes."]}}